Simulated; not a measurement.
{"material": "amorphous Si₆₀Al₂₅B₁₅ oxynitride with 42% N", "nominal_atomic_percent": {"Al": 10.05, "B": 6.03, "N": 25.12, "O": 34.68, "Si": 24.12}, "how_its_cells_were_made": "The learned potential PET-MAD-S 1.6 cooled 6 melts of about 100 atoms (starting temperature 4000 to 4400 K) at 110 to 120 K/ps, with its pressure corrected to DFT's, to 45% of their starting temperature, and then to 300 K in a few ps. VASP, in r²SCAN+rVV10 without spin, then relaxed each glass's atoms and volume at 0 K. Springs kept the hot anions from pairing. So fast a quench leaves more disorder than a real glass has, and the composition may really crystallise or unmix.", "caution": "Some of these results are doubtful; see the notes after them.", "cell": "Number 3 of 6. One cell's values scatter about the glass's.", "atoms_in_the_cell": {"Al": 10, "B": 6, "N": 26, "O": 35, "Si": 25}, "structure": {"method": "A learned potential's quench, last relaxed in r²SCAN+rVV10 by our DFT code.", "cubic_cell_side_angstrom": 10.748, "positions_angstrom": {"Al": [[4.96, 6.36, 5.11], [7.64, 1.64, 5.49], [7.84, 2.68, 0.0], [4.22, 8.36, 2.91], [0.3, 6.11, 2.41], [3.03, 2.26, 7.84], [7.68, 5.46, 10.24], [0.5, 10.42, 0.14], [9.62, 7.08, 5.11], [1.4, 10.34, 3.15]], "B": [[5.12, 0.1, 8.02], [3.04, 6.08, 1.17], [7.02, 5.73, 4.59], [1.68, 8.09, 9.47], [3.18, 6.07, 9.25], [0.87, 0.77, 8.15]], "N": [[10.34, 7.36, 3.47], [1.59, 8.87, 10.62], [2.28, 0.42, 0.63], [0.12, 0.52, 9.17], [10.32, 4.43, 2.75], [7.25, 0.54, 2.67], [1.74, 1.08, 7.18], [9.22, 2.11, 1.36], [8.58, 9.71, 8.41], [5.89, 1.41, 4.92], [8.43, 2.64, 4.05], [6.16, 6.42, 3.6], [4.53, 1.4, 2.43], [10.26, 6.15, 6.58], [8.57, 6.95, 9.55], [7.47, 8.11, 6.86], [5.59, 9.55, 3.05], [10.01, 8.63, 6.16], [3.82, 3.21, 6.47], [0.4, 7.98, 8.77], [8.31, 1.68, 9.31], [3.09, 5.42, 10.59], [9.08, 4.31, 0.14], [9.93, 3.77, 8.2], [3.26, 3.02, 1.15], [6.11, 8.19, 9.04]], "O": [[1.55, 4.39, 7.03], [3.71, 7.87, 4.51], [1.72, 1.31, 2.96], [3.06, 9.58, 6.63], [1.8, 7.42, 6.49], [2.82, 7.38, 9.09], [4.29, 8.99, 0.37], [6.4, 5.49, 5.74], [4.56, 1.25, 7.53], [7.74, 2.76, 6.79], [6.59, 5.84, 0.8], [10.25, 7.36, 0.92], [3.61, 5.36, 8.16], [9.46, 10.28, 0.13], [1.28, 10.14, 4.85], [4.22, 6.7, 1.82], [5.13, 10.68, 9.37], [0.7, 3.56, 0.2], [8.3, 8.75, 2.38], [2.76, 9.26, 2.39], [0.3, 5.74, 9.82], [0.08, 9.76, 2.14], [4.68, 7.55, 6.65], [3.45, 5.6, 5.45], [6.26, 2.71, 0.72], [7.32, 4.06, 9.16], [6.76, 9.59, 0.49], [1.94, 6.07, 1.92], [8.32, 0.06, 5.84], [2.55, 3.0, 9.27], [5.58, 10.0, 7.09], [10.3, 3.77, 5.45], [3.41, 0.9, 5.13], [5.21, 4.25, 2.46], [8.44, 5.47, 4.44]], "Si": [[2.82, 9.59, 0.73], [5.64, 0.54, 3.43], [3.13, 4.7, 6.72], [5.58, 9.33, 10.19], [10.05, 3.57, 1.35], [3.16, 8.08, 6.04], [4.94, 2.88, 1.63], [8.28, 3.03, 8.25], [5.88, 8.42, 7.34], [9.17, 0.21, 9.42], [2.27, 0.05, 5.9], [2.86, 1.49, 1.83], [7.83, 8.17, 8.65], [10.21, 7.15, 9.96], [9.37, 4.06, 4.17], [0.26, 7.6, 7.09], [7.03, 9.69, 2.1], [9.88, 8.42, 2.25], [10.36, 4.3, 9.74], [4.55, 1.85, 5.82], [8.38, 1.71, 2.7], [10.7, 4.56, 6.81], [8.65, 9.47, 6.67], [2.49, 3.78, 10.65], [5.68, 5.77, 2.12]]}}, "density": {"method": "The volume that VASP's r²SCAN+rVV10 gave after the learned potential's quench.", "known_error": "It was 4% from the measured density (root mean square) in 45 oxide glasses and dense films.", "g_per_cm3": 2.62}, "thermal_conductivity": {"method": "Calculated by the harmonic theory of Allen and Feldman, in r²SCAN+rVV10 without spin, by our plane-wave PAW DFT code. That relaxed the cell's atoms again at its volume, to 0.003 eV/Å, and found its force constants by perturbation theory, at 500 eV and Γ. They were interpolated to 4×4×4 wavevectors, with the long-ranged forces of the Born charges. A mode's diffusivity sums its couplings to the others by the heat flux, and we gave that sum's delta function a Gaussian's standard deviation of 1.6 meV, which is four spacings of the lower half of the modes. The modes have Bose–Einstein statistics, and the structure is frozen at every temperature. Anharmonicity, the long free paths of sound waves, any electrons' heat and a film's interfaces are left out.", "known_error": "It usually reads low, and it failed its check on films. For about 55 bulk oxide glasses at room temperature, it gave a median 0.8 of the measured value, and 0.65 to 1.1 for eight in ten. About a quarter of those were measured as diffusivities, which we multiplied by our own heat capacities. For 19 oxide and nitride films the median was 0.8 too, but that range was 0.5 to 1.6, and it predicted the changes between one laboratory's films no better than assuming none. In–Zn and In–Ga–Zn oxides read 0.45 to 0.75, and no oxide of Hf or Zr could be checked. Other temperatures are nearly unchecked, and the cold values can be much lower still, as Si₃N₄'s was at 100 K.", "at_300_k_w_per_m_k": 1.04, "along_x_y_and_z_at_300_k_w_per_m_k": [1.08, 0.998, 1.04], "by_temperature_w_per_m_k": {"100 K": 0.433, "150 K": 0.658, "200 K": 0.824, "250 K": 0.947, "300 K": 1.04, "400 K": 1.17, "500 K": 1.24, "600 K": 1.29}}, "dielectric_response": {"method": "Perturbation theory in r²SCAN+rVV10 by our DFT code, on a shifted 2×2×2 mesh, with the ions' part from the harmonic modes at Γ. One soft mode can dominate that part in a cell.", "known_error": "These weren't themselves checked against measurements. In 356 oxide cells both constants were a median 2% above those of a method in VASP, whose static constant erred by about 25% against measured oxides. That one was 1.6 to 1.8 times too high for five of nine films with much La or Zr, and only 0.4 to 0.6 of the four highest measured constants, those of Nb₂O₅, SrTa₂O₆, LaLuO₃ and a bismuth borate.", "electronic_dielectric_constant": 2.98, "static_dielectric_constant": 6.14, "mean_born_charges_e": {"Al": 2.77, "B": 2.08, "N": -2.12, "O": -1.83, "Si": 3.16}}, "notes_on_the_results": {"caution": ["In this cell, as last relaxed in r²SCAN+rVV10 by our DFT code, boron has only two neighbours within 2 Å at 1 of 6 sites. The learned potential's fast quench often leaves such atoms, which a real glass needn't have. In r²SCAN+rVV10, cells with them typically have a harmonic mode at 1,800 to 2,100 cm⁻¹, which cells without them lack."]}, "run_times": ["r²SCAN+rVV10 relaxation, perturbation theory with a field and Allen–Feldman sums in our DFT code (102 atoms): 361 s on 16 vCPUs (AMD EPYC)."]}